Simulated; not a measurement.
{"material": "amorphous B₅₀Si₂₉Zn₁₄P₇ oxide", "family": "silicate glasses and oxynitrides", "design": {"base": "B", "second": "Si", "second_percent": 29, "third": "Zn", "third_percent": 14, "fourth": "P", "fourth_percent": 7, "nitrogen": 0}, "nominal_atomic_percent": {"B": 18.9, "O": 62.19, "P": 2.65, "Si": 10.96, "Zn": 5.29}, "method": "One cell of this glass, which learned potentials quenched from the melt and DFT then relaxed. One cell's values scatter about the glass's. Springs kept the hot anions from pairing. So fast a quench leaves more disorder than a real glass has, and the composition may really crystallise or unmix. VASP then calculated the cells in r²SCAN+rVV10 at one k-point, without spin. A cell counts as relaxed if no force is over 0.15 eV/Å. A learned potential proposes how the ions follow a strain or a field, and directions in which it slides are pinned. That can leave one cell's modulus a fifth too high. The moduli are Voigt's averages, an upper bound. Neighbours are counted within 1.32 times the cation's usual distance to its three nearest anions, and their means are over the cations. The mean bond length averages each kind of bond's median. The formation energy is from the elements' crystals and molecules, whose runs had their own cutoff and k-meshes, with no correction. The electrons' responses are plain r²SCAN's. The spectrum is of independent electrons on a finer mesh, with the empty bands raised by HSE06's shift. Tauc's line is fitted where α is 30,000 to 200,000 per cm, and no gap is given where it ends well below the cells' lowest transitions. The index is at 633 nm, from ε∞ in a finite field, with that spectrum's dispersion.", "check_against_measurements": {"summary": "Against measurements on dense films and bulk glasses of oxides and oxynitrides, this method's mean error, and its root-mean-square error in a change, were: density 1% low and 5% (45 cases); Young's modulus 18% low and 21% (29 cases); index 1% high and 3% (34 cases); dielectric constant κ 3% low and 37% (76 cases); Tauc gap 13% low and 23% (31 cases, and 1 with no value). Over amorphous materials of all sorts, they were 1% high and 2% for 50 bond lengths, and 1% high and 13% for 53 coordination numbers. No formation energy or thermal conductivity was compared.", "properties": {"density": {"bar": "met", "least_change_taken_as_resolved": "12%"}, "Young's modulus": {"bar": "missed, with an error in a change of 21% (23% among films), against a bar of 11% and 64% for predicting no change", "least_change_taken_as_resolved": "26%"}, "refractive index": {"bar": "missed, with an error in a change of 4.1% among films, against a bar of 3.5% and 19% for predicting no change", "least_change_taken_as_resolved": "7%"}, "dielectric constant κ": {"bar": "missed, with an error in a change of 37% (45% among films), against a bar of 15% and 90% for predicting no change", "least_change_taken_as_resolved": "57%"}, "Tauc gap": {"bar": "missed, with an error in a change of 23%, against a bar of 9% and 39% for predicting no change", "least_change_taken_as_resolved": "26%"}, "mean bond length": {"bar": "missed, with an error in a change of 2.7% among films, against a bar of 2% and 22% for predicting no change", "least_change_taken_as_resolved": "4%"}, "mean coordination number": {"bar": "missed, with an error in a change of 13% (15% among films), against a bar of 10% and 69% for predicting no change", "least_change_taken_as_resolved": "17%"}}}, "atoms_in_the_cell": {"B": 19, "O": 63, "P": 3, "Si": 11, "Zn": 5}, "density_g_per_cm3": 2.415, "youngs_modulus_gpa": 47.61, "mean_coordination": 3.553, "mean_bond_length_angstrom": 1.556, "formation_energy_ev_per_atom": -2.547, "static_dielectric_constant": 4.52, "refractive_index": 1.515, "tauc_gap_ev": 6.138, "bulk_modulus_gpa": 27.3, "shear_modulus_gpa": 19.684, "electronic_dielectric_constant": 2.268, "hse06_gap_between_levels_at_gamma_ev": 5.517, "failures": [], "structure_from_the_learned_potential": {"cubic_cell_side_angstrom": 11.03, "positions_angstrom": {"B": [[7.412, 3.258, 5.277], [1.474, 5.467, 0.121], [4.821, 10.634, 8.517], [5.61, 3.035, 0.641], [7.207, 8.202, 1.836], [7.732, 1.74, 7.414], [0.038, 2.766, 2.68], [2.728, 0.562, 9.151], [8.593, 5.753, 0.655], [4.773, 1.635, 9.754], [5.949, 8.463, 8.713], [9.544, 3.435, 0.682], [0.065, 0.437, 8.769], [9.266, 5.1, 5.088], [4.697, 6.904, 7.317], [0.05, 4.96, 9.1], [4.293, 7.806, 10.509], [9.568, 6.338, 2.996], [0.622, 9.318, 7.759]], "O": [[10.191, 5.76, 5.866], [10.685, 6.984, 3.287], [2.593, 4.727, 0.339], [5.628, 9.669, 7.932], [3.932, 6.252, 2.074], [5.179, 4.288, 0.976], [5.607, 6.269, 4.187], [7.347, 2.795, 3.893], [3.448, 10.577, 8.532], [2.84, 1.538, 5.156], [5.218, 8.587, 9.937], [8.607, 4.433, 0.443], [0.444, 4.97, 10.412], [8.854, 5.568, 3.87], [5.438, 2.613, 10.39], [4.387, 6.438, 10.542], [3.459, 10.732, 3.571], [2.148, 8.628, 2.469], [8.032, 2.624, 8.431], [6.469, 4.252, 5.594], [3.404, 1.569, 9.805], [10.335, 3.518, 1.778], [10.961, 10.485, 7.61], [0.633, 5.754, 8.157], [0.07, 1.387, 2.559], [1.739, 6.311, 5.88], [10.052, 4.159, 8.733], [9.71, 8.277, 10.315], [4.698, 8.526, 3.098], [0.964, 3.831, 6.309], [6.964, 0.273, 3.107], [8.024, 10.018, 5.244], [4.849, 0.053, 5.634], [8.057, 6.507, 10.58], [10.411, 1.587, 8.413], [1.394, 0.567, 9.195], [1.134, 8.648, 6.748], [10.35, 10.697, 9.957], [0.721, 8.782, 9.064], [5.464, 0.701, 9.029], [3.237, 8.484, 0.076], [0.682, 9.197, 0.474], [6.348, 7.163, 1.739], [9.056, 6.471, 1.686], [3.534, 7.682, 7.417], [4.877, 1.707, 3.706], [7.926, 0.386, 7.598], [4.632, 5.798, 6.56], [2.904, 8.445, 4.945], [3.928, 4.28, 4.536], [9.606, 2.469, 10.75], [9.484, 10.447, 3.08], [6.23, 2.232, 1.542], [7.528, 8.752, 3.008], [7.71, 8.774, 0.64], [1.326, 6.718, 0.67], [10.198, 1.057, 5.064], [0.602, 3.387, 3.735], [8.842, 3.855, 5.503], [0.778, 10.24, 4.127], [7.327, 2.09, 6.165], [7.503, 8.532, 9.136], [5.82, 7.28, 7.971]], "P": [[4.009, 0.778, 4.609], [10.878, 9.321, 10.229], [8.139, 8.031, 10.392]], "Si": [[2.392, 7.721, 6.282], [1.934, 8.169, 0.939], [3.29, 9.132, 3.559], [9.478, 2.694, 9.139], [10.723, 0.308, 3.71], [5.153, 6.988, 2.859], [5.135, 5.04, 5.204], [0.592, 5.377, 6.55], [6.402, 1.8, 3.098], [7.986, 10.183, 3.64], [4.041, 5.383, 0.709]], "Zn": [[2.32, 3.418, 4.808], [9.377, 10.985, 6.413], [10.583, 2.868, 5.435], [6.55, 10.63, 6.388], [0.229, 8.586, 3.716]]}}, "structure_relaxed_by_dft": {"cubic_cell_side_angstrom": 11.011, "positions_angstrom": {"B": [[7.413, 3.255, 5.272], [1.415, 5.499, 0.148], [4.792, 10.617, 8.406], [5.6, 2.996, 0.619], [7.197, 8.166, 1.838], [7.709, 1.728, 7.398], [0.075, 2.773, 2.682], [2.725, 0.561, 9.127], [8.578, 5.745, 0.665], [4.797, 1.622, 9.672], [5.918, 8.436, 8.692], [9.545, 3.431, 0.679], [0.074, 0.457, 8.727], [9.254, 5.094, 5.097], [4.678, 6.845, 7.331], [0.03, 4.983, 9.084], [4.254, 7.808, 10.493], [9.547, 6.341, 3.01], [0.627, 9.297, 7.733]], "O": [[10.196, 5.741, 5.866], [10.681, 6.975, 3.285], [2.526, 4.74, 0.358], [5.605, 9.62, 7.874], [3.922, 6.211, 2.09], [5.11, 4.239, 0.911], [5.574, 6.303, 4.228], [7.341, 2.803, 3.884], [3.419, 10.548, 8.482], [2.851, 1.541, 5.18], [5.185, 8.58, 9.913], [8.589, 4.422, 0.461], [0.376, 5.04, 10.406], [8.816, 5.589, 3.894], [5.512, 2.528, 10.356], [4.336, 6.438, 10.535], [3.449, 10.722, 3.59], [2.115, 8.642, 2.489], [8.009, 2.614, 8.416], [6.495, 4.276, 5.59], [3.432, 1.536, 9.802], [10.341, 3.507, 1.772], [10.969, 10.475, 7.569], [0.651, 5.756, 8.142], [0.116, 1.39, 2.576], [1.754, 6.28, 5.842], [10.03, 4.17, 8.697], [9.678, 8.295, 10.301], [4.674, 8.515, 3.054], [0.998, 3.806, 6.321], [6.97, 0.269, 3.12], [8.048, 9.97, 5.233], [4.845, 0.031, 5.642], [8.056, 6.498, 10.562], [10.396, 1.604, 8.354], [1.391, 0.599, 9.173], [1.121, 8.596, 6.731], [10.321, 10.696, 9.905], [0.711, 8.773, 9.048], [5.441, 0.739, 8.835], [3.204, 8.489, 0.089], [0.66, 9.222, 0.467], [6.342, 7.117, 1.755], [9.031, 6.469, 1.698], [3.514, 7.63, 7.429], [4.884, 1.685, 3.731], [7.924, 0.373, 7.576], [4.603, 5.731, 6.583], [2.931, 8.42, 4.951], [3.964, 4.249, 4.506], [9.616, 2.481, 10.712], [9.49, 10.427, 3.056], [6.211, 2.232, 1.56], [7.531, 8.723, 3.003], [7.67, 8.747, 0.635], [1.285, 6.743, 0.716], [10.142, 1.078, 5.036], [0.639, 3.407, 3.732], [8.849, 3.837, 5.501], [0.771, 10.227, 4.191], [7.291, 2.087, 6.152], [7.479, 8.514, 9.119], [5.802, 7.233, 7.975]], "P": [[4.006, 0.772, 4.63], [10.845, 9.326, 10.2], [8.116, 8.019, 10.37]], "Si": [[2.394, 7.689, 6.275], [1.899, 8.193, 0.956], [3.28, 9.122, 3.562], [9.464, 2.702, 9.1], [10.715, 0.312, 3.713], [5.134, 6.968, 2.864], [5.141, 5.032, 5.208], [0.618, 5.356, 6.542], [6.399, 1.794, 3.105], [7.996, 10.151, 3.628], [3.995, 5.365, 0.706]], "Zn": [[2.345, 3.426, 4.808], [9.387, 10.957, 6.398], [10.592, 2.859, 5.439], [6.564, 10.581, 6.358], [0.23, 8.567, 3.769]]}}, "run_times": ["melt and quench on the learned potential PET-MAD-S 1.6 (with VASP's single points, to correct its pressure), 6 runs (97 to 102 atoms): 6,932 to 7,631 s each on 4 vCPUs (AMD EPYC).", "r²SCAN+rVV10 relaxation in VASP, 6 runs (97 to 102 atoms): 657 to 2,214 s each on 16 vCPUs (AMD EPYC, Intel Xeon).", "r²SCAN response to a field in VASP, 4 runs (101 to 102 atoms): 1,015 to 1,753 s each on 16 vCPUs (AMD EPYC, Intel Xeon).", "r²SCAN response to a field in VASP (again, by damped steps, as the Born charges had missed their sum rule), 3 runs (101 to 102 atoms): 1,061 to 2,801 s each on 16 vCPUs (AMD EPYC, Intel Xeon).", "r²SCAN+rVV10 force constants in VASP, 4 runs (101 to 102 atoms): 840 to 1,342 s each on 16 vCPUs (AMD EPYC, Intel Xeon).", "r²SCAN+rVV10 elastic constants in VASP, 4 runs (97 to 101 atoms): 1,995 to 2,728 s each on 16 vCPUs (AMD EPYC, Intel Xeon).", "HSE06 levels in VASP, 4 runs (101 to 102 atoms): 131 to 388 s each on 16 vCPUs (AMD EPYC, Intel Xeon).", "r²SCAN optical spectrum in VASP, 4 runs (101 to 102 atoms): 517 to 909 s each on 16 vCPUs (AMD EPYC, Intel Xeon).", "r²SCAN+rVV10 elastic constants in VASP, with no result, 2 runs: 2,235 to 2,305 s each on 16 vCPUs (AMD EPYC)."]}